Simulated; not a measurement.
{"formula": "Na2HPO4", "space_group": "P2_1/c", "property": "Bader charges", "method": {"name": "r²SCAN, with Bader's analysis of the density", "program": "our DFT code", "known_error": "In our tests on over 100 crystals, our DFT code's and VASP's mean charges of an element differed by 0.01 e in the median, and by about 0.3 e at most, in perchlorates, where our DFT code's match a calculation with all the electrons."}, "notes": ["Sites are numbered by element in the order of the structure's list, and are given only where an element's atoms differ by 0.05 e or more.", "A Bader charge is not an oxidation state: in a salt it's usually smaller, and in an alloy it also counts how the atoms share the space.", "Our own script averages the atoms' charges, and gives any maximum of the density on a bond between two like atoms of a non-metal or metalloid to those atoms.", "The remaining notes are on the crystal's structure and ground state.", "The gap in r²SCAN is typically 20 to 30% too narrow, by our tests."], "structure": {"cell": {"a": 5.413, "b": 6.82, "c": 10.891, "beta": 116.14}, "sites": [["Na", "2a", 0, 0, 0], ["Na", "2c", 0, 0, 0.5], ["Na", "4e", 0.3921, 0.2331, 0.3908], ["H", "4e", 0.0439, 0.5054, 0.2642], ["P", "4e", 0.3376, 0.7485, 0.8091], ["O", "4e", 0.2115, 0.577, 0.8547], ["O", "4e", 0.2173, 0.5538, 0.3461], ["O", "4e", 0.2369, 0.7496, 0.655], ["O", "4e", 0.3536, 0.2432, 0.1055]], "relaxed_in": "r²SCAN", "starting_structure": "a calculated one from the Materials Project"}, "values": {"mean_charges_e": {"Na": 0.89, "H": 0.65, "P": 3.85, "O": -1.57}, "charges_of_unlike_sites_e": {"O1": -1.58, "O2": -1.5, "O3": -1.61, "O4": -1.6}, "mean_basin_volumes_Å3": {"Na": 8.5, "H": 1.3, "P": 2.9, "O": 17.3}}, "ground_state": {"method": "r²SCAN", "program": "our DFT code", "energy_above_hull_meV_per_atom": 0, "magnetic_order": "none"}, "run_times": {"this_property": ["Our DFT code, r²SCAN single point with Bader charges (32 atoms, 120 k-points): 24 s on 16 vCPUs (AMD EPYC)."]}}